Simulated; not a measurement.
{"formula": "MgGaAlO4", "space_group": "P4_122", "property": "band gap", "method": {"name": "HSE06, without phonons or spin–orbit coupling, but for the values that name the coupling", "program": "dft"}, "caution": "The crystal's structure or ground state is in some doubt; see the notes after the results.", "values": {"band_gap_eV": 5.87, "gap_type": "direct", "valence_top_at": "Γ", "conduction_bottom_at": "Γ", "least_direct_gap_eV": 5.87, "band_gap_with_spin_orbit_eV": 5.87}, "structure": {"cell": {"a": 5.811, "c": 8.202}, "sites": [["Mg", "4c", 0.2501, 0.2501, 0.375], ["Ga", "4a", 0, 0.2557, 0], ["Al", "4b", 0.5, 0.2559, 0], ["O", "8d", 0.0301, 0.258, 0.7579], ["O", "8d", 0.2581, 0.4798, 0.9835]], "relaxed_in": "r²SCAN", "starting_structure": "a calculated one from the Open Quantum Materials Database"}, "ground_state": {"method": "r²SCAN", "program": "dft", "energy_above_hull_meV_per_atom": 30, "band_gap_eV": 4.85, "magnetic_order": "none"}, "notes_on_the_results": {"notes": ["Spin–orbit coupling doesn't change the gap in r²SCAN on this structure, and so is taken not to change HSE06's.", "The remaining notes are on the crystal's structure and ground state.", "The crystal lies 30 meV per atom above another structure of this formula, one from OQMD in space group P4_122 too but with its atoms arranged differently."], "on_the_method": {"known_error": "In our tests on crystals other than halides to which it gave 4 to 6 eV, HSE06 missed 14 measured band gaps by 0.4 eV on average, nearly always too narrow, and 28 edges of absorption by as much, either way."}}, "run_times": {"this_property": ["HSE06 single point (28 atoms, 32 k-points): 25 s on 16 vCPUs (AMD EPYC).", "r²SCAN+SOC single point with band energies (28 atoms, 36 k-points, with a search for the band edges over many further k-points): 80 s on 16 vCPUs (AMD EPYC).", "Together these used 28 vCPU-minutes.", "Of these, the runs added for a study of the band edges with spin–orbit coupling (methods run: r²SCAN+SOC) used 21 vCPU-minutes.", "A calculation may also rest on runs that weren't added for it."]}}